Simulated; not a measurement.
{"material": "PbFI on TiNBr", "family": "stacked monolayers of unlike semiconductors", "design": {"first": "TiNBr", "second": "PbFI"}, "what": "The band offsets of one monolayer on another. The barrier for an electron is the second sheet's conduction edge less the first's, and for a hole the first's valence edge less the second's. Where a sheet's two faces are of different elements, the one named last faces the other sheet. A polar sheet's free structure may be given either way up. No sheet's stability was tested. Structures are Cartesian, in Å.", "method": "Each free sheet is relaxed in r²SCAN+rVV10 within its structure type, after a rough relaxation in PBEsol. Its band edges against the vacuum are HSE06's, with r²SCAN's shift by spin–orbit coupling. A slightly strained common cell, relaxed in r²SCAN+rVV10, adds the dipole that joining makes. It stands for a twisted or incommensurate stack, on which the spacing and binding depend. The sheets' mixing of states and screening of each other are left out, as are excitons, and an alloy is one ordered cell. All is in VASP, without spin polarisation.", "check_against_measurements": {"summary": "No barrier for electrons was scored against a measurement in this family. Five between dichalcogenides of Mo, W or Pt were missed by 0.07 eV on average (Baranowski 2017, Li 2021, Catanzaro 2023, Zhao 2024, Zhang 2025). The one that was found for another sheet, from MoS₂ into BN, is converted from two measurements for holes that disagree (Xing 2020, Huberich 2026), and the calculation is 1.3 eV under their mean. The barrier for holes failed its check, mostly through doubtful measurements that it missed by up to 2.8 eV, as from WSe₂ into SnS₂ (Zribi 2019). It was 0.4 to 0.5 eV too small into BN from three dichalcogenides (Ulstrup 2019, Sushko 2020, Magorrian 2022), and 0.4 too large from MoSe₂ into PbI₂ (Xiao 2020). From WS₂ into GaS it is 0.97 eV, against 0.58 for stoichiometric GaS and 0.92 for a sulphur-poor film (Lu 2021). The least change below is a guess from those misses. No binding energy was checked.", "properties": {"barrier for electrons": {"bar": "unchecked", "least_change_taken_as_resolved": "0.6 eV"}}, "failed": {"barrier for holes": "an error in a change of 1.12 eV, against a bar of 0.35 and 1.07 for predicting no change, mostly through three doubtful measurements among nine"}}, "caution": "Some of these results are doubtful; see the notes after them.", "first": {"name": "TiNBr", "formula": "TiNBr", "structure_type": "rectangular, like FeOCl", "edges_against_the_facing_vacuum_eV": {"r2SCAN": {"valence": -6.545, "conduction": -5.611}, "HSE06": {"valence": -6.939, "conduction": -5.342}, "HSE06_with_spin_orbit_shift": {"valence": -6.931, "conduction": -5.334}}, "edges_in_this_cell's_zone": ["Γ", "Γ"], "gap_eV": 1.597, "least_direct_gap_eV": 1.597, "vacuum_rise_from_far_to_facing_side_eV": -0.0, "before_relaxing": {"symbols": ["Ti", "Ti", "N", "Br", "N", "Br"], "cell": [[3.349, 0.0, 0.0], [0.0, 3.927, 0.0], [0.0, 0.0, 19.49912]], "positions": [[0.0, 0.0, 10.41612], [1.6745, 1.9635, 9.083], [0.0, 1.9635, 10.16616], [1.6745, 0.0, 12.49912], [1.6745, 0.0, 9.33296], [0.0, 1.9635, 7.0]]}, "relaxed": {"symbols": ["Ti", "Ti", "N", "Br", "N", "Br"], "cell": [[3.354744, 0.0, 0.0], [0.0, 3.920715, 0.0], [0.0, 0.0, 19.479949]], "positions": [[0.0, 0.0, 10.496397], [1.677372, 1.960358, 8.983553], [0.0, 1.960358, 10.085304], [1.677372, 0.0, 12.479949], [1.677372, 0.0, 9.394645], [0.0, 1.960358, 7.0]]}}, "second": {"name": "PbFI", "formula": "PbIF", "structure_type": "square, like PbFCl", "edges_against_the_facing_vacuum_eV": {"r2SCAN": {"valence": -6.856, "conduction": -4.096}, "HSE06": {"valence": -7.173, "conduction": -3.957}, "HSE06_with_spin_orbit_shift": {"valence": -6.892, "conduction": -4.119}}, "edges_in_this_cell's_zone": ["0.31 Å⁻¹ from Γ", "Γ"], "gap_eV": 2.774, "least_direct_gap_eV": 3.157, "vacuum_rise_from_far_to_facing_side_eV": 0.0, "before_relaxing": {"symbols": ["I", "Pb", "F", "F", "Pb", "I"], "cell": [[3.944, 0.0, 0.0], [0.0, 3.944, 0.0], [0.0, 0.0, 20.2392]], "positions": [[0.0, 1.972, 7.0], [1.972, 0.0, 8.89], [0.0, 0.0, 10.1196], [1.972, 1.972, 10.1196], [0.0, 1.972, 11.3492], [1.972, 0.0, 13.2392]]}, "relaxed": {"symbols": ["I", "Pb", "F", "F", "Pb", "I"], "cell": [[4.173174, 0.0, 0.0], [0.0, 4.173174, 0.0], [0.0, 0.0, 20.123695]], "positions": [[0.0, 2.086587, 7.0], [2.086587, 0.0, 8.608933], [0.0, 0.0, 10.061847], [2.086587, 2.086587, 10.061847], [0.0, 2.086587, 11.514761], [2.086587, 0.0, 13.123695]]}}, "alignment": "type II, with electrons in TiNBr and holes in PbFI, 1.57 eV apart", "barriers_from_first_into_second_eV": {"electron": 1.2, "hole": -0.023}, "stack": {"principal_strains": [[0.021, -0.023], [0.0247, -0.0198]], "spacing_A": 3.642, "rigid_binding_meV_per_A2": 9.9, "rise_of_second_sheet_by_the_dipole_eV": -0.015, "before_relaxing": {"symbols": ["Ti", "Ti", "N", "Br", "N", "Br", "Ti", "Ti", "N", "Br", "N", "Br", "Ti", "Ti", "N", "Br", "N", "Br", "Ti", "Ti", "N", "Br", "N", "Br", "Ti", "Ti", "N", "Br", "N", "Br", "Ti", "Ti", "N", "Br", "N", "Br", "Ti", "Ti", "N", "Br", "N", "Br", "Ti", "Ti", "N", "Br", "N", "Br", "I", "Pb", "F", "F", "Pb", "I", "I", "Pb", "F", "F", "Pb", "I", "I", "Pb", "F", "F", "Pb", "I", "I", "Pb", "F", "F", "Pb", "I", "I", "Pb", "F", "F", "Pb", "I", "I", "Pb", "F", "F", "Pb", "I"], "cell": [[8.438124, 0.0, 0.0], [-3.70674, 12.438866, 0.0], [0.0, 0.0, 29.113644]], "positions": [[-0.079101, 10.884007, 10.496397], [1.143296, 8.55172, 8.983553], [1.734718, 10.106578, 10.085304], [-0.670524, 9.329149, 12.479949], [-0.670524, 9.329149, 9.394645], [1.734718, 10.106578, 7.0], [3.548537, 9.329149, 10.496397], [4.770934, 6.996862, 8.983553], [5.362357, 8.55172, 10.085304], [2.957115, 7.774291, 12.479949], [2.957115, 7.774291, 9.394645], [5.362357, 8.55172, 7.0], [-1.261947, 7.774291, 10.496397], [-0.03955, 5.442004, 8.983553], [0.551873, 6.996862, 10.085304], [-1.85337, 6.219433, 12.479949], [-1.85337, 6.219433, 9.394645], [0.551873, 6.996862, 7.0], [2.365692, 6.219433, 10.496397], [3.588089, 3.887145, 8.983553], [4.179511, 5.442004, 10.085304], [1.774269, 4.664575, 12.479949], [1.774269, 4.664575, 9.394645], [4.179511, 5.442004, 7.0], [5.99333, 4.664575, 10.496397], [7.215727, 2.332287, 8.983553], [-0.630973, 3.887145, 10.085304], [5.401908, 3.109716, 12.479949], [5.401908, 3.109716, 9.394645], [-0.630973, 3.887145, 7.0], [1.182846, 3.109716, 10.496397], [2.405243, 0.777429, 8.983553], [2.996666, 2.332287, 10.085304], [0.591423, 1.554858, 12.479949], [0.591423, 1.554858, 9.394645], [2.996666, 2.332287, 7.0], [4.810485, 1.554858, 10.496397], [2.326141, 11.661436, 8.983553], [6.624305, 0.777429, 10.085304], [4.219062, 0.0, 12.479949], [4.219062, 0.0, 9.394645], [6.624305, 0.777429, 7.0], [0.0, 0.0, 10.496397], [-2.484343, 10.106578, 8.983553], [-1.89292, 11.661436, 10.085304], [4.13996, 10.884007, 12.479949], [4.13996, 10.884007, 9.394645], [-1.89292, 11.661436, 7.0], [4.785222, 6.389433, 22.113644], [2.761079, 8.462577, 20.504711], [4.870609, 8.462577, 19.051797], [2.675692, 6.389433, 19.051797], [4.785222, 6.389433, 17.598883], [2.761079, 8.462577, 15.989949], [4.614449, 2.243144, 22.113644], [2.590305, 4.316289, 20.504711], [4.699836, 4.316289, 19.051797], [2.504918, 2.243144, 19.051797], [4.614449, 2.243144, 17.598883], [2.590305, 4.316289, 15.989949], [0.736935, 10.535721, 22.113644], [2.419531, 0.17, 20.504711], [4.529062, 0.17, 19.051797], [-1.372596, 10.535721, 19.051797], [0.736935, 10.535721, 17.598883], [2.419531, 0.17, 15.989949], [0.566161, 6.389433, 22.113644], [-1.457983, 8.462577, 20.504711], [0.651548, 8.462577, 19.051797], [-1.54337, 6.389433, 19.051797], [0.566161, 6.389433, 17.598883], [-1.457983, 8.462577, 15.989949], [0.395387, 2.243144, 22.113644], [6.809366, 4.316289, 20.504711], [0.480774, 4.316289, 19.051797], [6.72398, 2.243144, 19.051797], [0.395387, 2.243144, 17.598883], [6.809366, 4.316289, 15.989949], [4.955996, 10.535721, 22.113644], [6.638593, 0.17, 20.504711], [0.31, 0.17, 19.051797], [2.846465, 10.535721, 19.051797], [4.955996, 10.535721, 17.598883], [6.638593, 0.17, 15.989949]]}, "relaxed": {"symbols": ["Ti", "Ti", "N", "Br", "N", "Br", "Ti", "Ti", "N", "Br", "N", "Br", "Ti", "Ti", "N", "Br", "N", "Br", "Ti", "Ti", "N", "Br", "N", "Br", "Ti", "Ti", "N", "Br", "N", "Br", "Ti", "Ti", "N", "Br", "N", "Br", "Ti", "Ti", "N", "Br", "N", "Br", "Ti", "Ti", "N", "Br", "N", "Br", "I", "Pb", "F", "F", "Pb", "I", "I", "Pb", "F", "F", "Pb", "I", "I", "Pb", "F", "F", "Pb", "I", "I", "Pb", "F", "F", "Pb", "I", "I", "Pb", "F", "F", "Pb", "I", "I", "Pb", "F", "F", "Pb", "I"], "cell": [[8.438124, 0.0, 0.0], [-3.70674, 12.438866, 0.0], [0.0, 0.0, 29.244967]], "positions": [[-0.078878, 10.884762, 10.497047], [1.142535, 8.554352, 8.986409], [1.73547, 10.107159, 10.100405], [-0.662125, 9.336544, 12.482137], [-0.670996, 9.329325, 9.384744], [1.733766, 10.108219, 7.000689], [3.548743, 9.328791, 10.496447], [4.771884, 6.995411, 8.987161], [5.362713, 8.550872, 10.100997], [2.962184, 7.763047, 12.471423], [2.957915, 7.77605, 9.379316], [5.363548, 8.550557, 7.000696], [-1.261832, 7.773776, 10.49927], [-0.041019, 5.442842, 8.987283], [0.551119, 6.998042, 10.099305], [-1.854083, 6.223928, 12.493557], [-1.853692, 6.218472, 9.387494], [0.551031, 6.997103, 7.0], [2.365557, 6.219256, 10.48876], [3.588969, 3.884272, 8.987345], [4.179908, 5.440556, 10.100051], [1.760588, 4.670547, 12.472619], [1.773221, 4.661561, 9.379775], [4.18019, 5.441459, 7.0002], [5.992953, 4.664701, 10.502677], [7.215014, 2.333708, 8.98861], [-0.63189, 3.88795, 10.101519], [5.397367, 3.107718, 12.494146], [5.402391, 3.109839, 9.388832], [-0.632396, 3.88793, 7.000912], [1.182597, 3.110027, 10.497003], [2.40479, 0.775939, 8.989235], [2.996241, 2.331494, 10.102012], [0.589962, 1.557565, 12.497919], [0.590102, 1.552628, 9.388074], [2.997681, 2.330697, 7.001043], [4.810583, 1.553921, 10.501091], [2.326985, 11.663867, 8.988829], [6.624563, 0.778069, 10.102915], [4.224634, -0.000627, 12.488359], [4.219613, 0.001883, 9.385208], [6.623811, 0.777954, 7.001096], [-5e-06, 0.000152, 10.504454], [-2.483927, 10.105274, 8.987854], [-1.892862, 11.660957, 10.102217], [4.142095, 10.878103, 12.497339], [4.140924, 10.885985, 9.38791], [-1.89262, 11.661077, 7.000864], [4.785366, 6.389035, 22.24453], [2.761182, 8.462378, 20.631697], [4.86952, 8.462832, 19.189215], [2.675766, 6.389598, 19.1806], [4.788112, 6.388823, 17.738007], [2.756421, 8.473939, 16.150736], [4.614101, 2.243065, 22.244508], [2.590431, 4.316245, 20.631565], [4.7024, 4.315646, 19.189645], [2.503564, 2.242153, 19.178807], [4.616916, 2.241757, 17.73513], [2.602652, 4.312732, 16.143907], [0.737042, 10.535592, 22.244967], [2.419887, 0.17029, 20.632796], [4.529414, 0.169996, 19.189253], [-1.37282, 10.535189, 19.179538], [0.736693, 10.539375, 17.737004], [2.413888, 0.166745, 16.115163], [0.566511, 6.389162, 22.244667], [-1.458043, 8.463189, 20.632562], [0.64931, 8.462829, 19.188688], [-1.5427, 6.388482, 19.179631], [0.564887, 6.38787, 17.738818], [-1.467997, 8.454639, 16.136403], [0.395165, 2.243061, 22.24449], [6.809349, 4.315941, 20.633047], [0.481093, 4.316398, 19.188959], [6.723228, 2.243411, 19.178357], [0.394665, 2.240829, 17.734371], [6.817796, 4.315104, 16.119124], [4.956137, 10.53567, 22.24487], [6.639027, 0.169927, 20.633278], [0.309522, 0.170547, 19.189083], [2.846442, 10.5375, 19.179637], [4.95581, 10.538833, 17.735306], [6.637081, 0.174957, 16.10791]]}}, "notes_on_the_results": {"warnings": ["One barrier is too near zero for this method to settle the type of alignment."]}, "run_times": ["r²SCAN+rVV10 relaxation of a free sheet in VASP, on 10×8 k-points (6 atoms): 735 s on 16 vCPUs (AMD EPYC).", "r²SCAN and HSE06 bands of a free sheet in VASP, on 14×12 k-points (6 atoms): 1,091 s on 16 vCPUs (Intel Xeon).", "r²SCAN bands of a free sheet with spin–orbit coupling in VASP, on 28×24 k-points (6 atoms): 1,035 s on 16 vCPUs (AMD EPYC).", "r²SCAN+rVV10 relaxation of a free sheet in VASP, on 8×8 k-points (6 atoms): 1,431 s on 16 vCPUs (AMD EPYC).", "r²SCAN and HSE06 bands of a free sheet in VASP, on 12×12 k-points (6 atoms): 859 s on 16 vCPUs (AMD EPYC).", "r²SCAN bands of a free sheet with spin–orbit coupling in VASP, on 24×24 k-points (6 atoms): 965 s on 16 vCPUs (AMD EPYC).", "r²SCAN+rVV10 search for the stack's spacing in VASP, on 3×2 k-points (84 atoms): 3,360 s on 60 vCPUs (AMD EPYC).", "r²SCAN+rVV10 relaxation of the stack in VASP, on 3×2 k-points (84 atoms): 2,458 s on 60 vCPUs (AMD EPYC).", "r²SCAN+rVV10 energy and dipole of the stack in VASP, on 3×2 k-points (84 atoms): 1,664 s on 60 vCPUs (AMD EPYC).", "r²SCAN+rVV10 energy and dipole of the stack's lower sheet in VASP, on 3×2 k-points (48 atoms): 602 s on 60 vCPUs (AMD EPYC).", "r²SCAN+rVV10 energy and dipole of the stack's upper sheet in VASP, on 3×2 k-points (36 atoms): 391 s on 60 vCPUs (Intel Xeon)."]}